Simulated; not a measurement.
{"formula": "Sr3BiN", "space_group": "P6_3/mmc", "property": "phonon spectrum", "method": {"name": "harmonic phonons by finite displacements in r²SCAN+rVV10", "program": "The DFT code for the forces and phonopy 4.13 for the interpolation, with our own scripts for the force constants and sums", "known_error": "In our tests of r²SCAN on insulators without moments, the highest optical frequency at Γ, without any longitudinal shift, was typically 1.3% from the measured one (91 crystals) and the entropy at 298 K 1.2% (62), with nine in ten within about 6 and 4%, but one soft polar mode was 30% too low."}, "notes": ["The force constants are from frozen waves at 4 distinct wavevectors, on a superlattice that is at least 12 Å across.", "The LO–TO splitting is from Born charges and ε∞ found by perturbation theory with r²SCAN.", "The sums over the modes are given whether or not the crystal survives to each temperature, and leave out anharmonicity and thermal expansion.", "An instability between the calculated wavevectors could be missed, as could a weak one to a uniform strain.", "The Debye temperature is that of a Debye spectrum with the same mean frequency, and can lie far from the usual one, which rests on the sound waves.", "The dispersion's lines are in the reciprocal axes of the conventional cell, and run from Γ up to the wave that doubles the primitive cell. A point with * is interpolated, which is least sure for the lowest branches, and can make a real mode imaginary. At ζ = 0 the longitudinal modes have their shift for that direction.", "The vibrations are calculated without spin–orbit coupling, which can shift them with such heavy atoms.", "The remaining notes are on the crystal's structure and ground state.", "Without spin–orbit coupling, the gap in r²SCAN+rVV10 of a compound of Pb, Bi or Po can be far wider than the real one, as it is in PbTe and Bi₂Te₃.", "With spin–orbit coupling a gap in r²SCAN+rVV10 is usually too narrow, so it needn't be nearer the real one than the gap without."], "structure": {"cell": {"a": 7.279, "c": 6.34}, "sites": [["Sr", "6h", 0.8455, 0.691, 0.25], ["Bi", "2c", "1/3", "2/3", 0.25], ["N", "2a", 0, 0, 0]], "relaxed_in": "r²SCAN+rVV10", "starting_structure": "a calculated one from the Alexandria database"}, "values": {"has_imaginary_modes": false, "highest_frequency_cm-1": 532, "optical_frequencies_at_gamma_cm-1": [48, 50, 50, 63, 63, 77, 77, 84, 89, 89, 102, 102, 128, 128, 139, 139, 146, 146, 175, 180, 210, 301, 301, 314, 395, 395, 532], "frequencies_at_zone_boundary_cm-1": {"M": [15, 43, 46, 48, 49, 65, 70, 72, 72, 86, 89, 93, 97, 106, 118, 128, 129, 130, 138, 138, 164, 164, 176, 203, 299, 301, 316, 390, 437, 529], "A": [42, 42, 42, 42, 49, 49, 70, 70, 77, 77, 77, 77, 109, 109, 109, 109, 126, 126, 148, 148, 148, 148, 197, 197, 358, 358, 358, 358, 475, 475], "L": [45, 45, 52, 52, 67, 67, 68, 68, 77, 77, 87, 87, 111, 111, 115, 115, 126, 126, 140, 140, 159, 159, 186, 186, 353, 353, 356, 356, 467, 467]}, "dispersion_cm-1": {"(ζ, 0, 0)": {"ζ = 0": [0, 0, 0, 48, 50, 50, 63, 63, 77, 84, 89, 89, 94, 102, 102, 128, 128, 139, 140, 146, 146, 175, 180, 210, 301, 301, 314, 395, 451, 532], "ζ = 1/4*": [12, 27, 45, 45, 49, 54, 64, 65, 76, 89, 89, 91, 93, 104, 109, 128, 129, 134, 140, 142, 150, 175, 176, 207, 300, 301, 315, 393, 444, 530], "ζ = 1/2": [15, 43, 46, 48, 49, 65, 70, 72, 72, 86, 89, 93, 97, 106, 118, 128, 129, 130, 138, 138, 164, 164, 176, 203, 299, 301, 316, 390, 437, 529]}, "(ζ, ζ, 0)": {"ζ = 0": [0, 0, 0, 48, 50, 50, 63, 63, 77, 84, 89, 89, 94, 102, 102, 128, 128, 139, 140, 146, 146, 175, 180, 210, 301, 301, 314, 395, 451, 532], "ζ = 1/3*": [14, 45, 45, 50, 61, 61, 72, 75, 76, 76, 91, 91, 95, 111, 111, 130, 130, 133, 133, 155, 155, 159, 176, 200, 300, 300, 316, 413, 413, 528], "ζ = 1/2": [15, 43, 46, 48, 49, 65, 70, 72, 72, 86, 89, 93, 97, 106, 118, 128, 129, 130, 138, 138, 164, 164, 176, 203, 299, 301, 316, 390, 437, 529]}, "(0, 0, ζ)": {"ζ = 0": [0, 0, 0, 50, 50, 63, 63, 69, 77, 77, 84, 89, 89, 102, 102, 128, 128, 139, 139, 146, 146, 175, 180, 210, 301, 301, 395, 395, 400, 532], "ζ = 1/4*": [18, 18, 41, 51, 57, 60, 60, 75, 75, 80, 89, 90, 90, 96, 96, 123, 123, 143, 143, 148, 148, 154, 192, 205, 321, 321, 386, 386, 425, 517], "ζ = 1/2": [42, 42, 42, 42, 49, 49, 70, 70, 77, 77, 77, 77, 109, 109, 109, 109, 126, 126, 148, 148, 148, 148, 197, 197, 358, 358, 358, 358, 475, 475]}}, "density_of_states": {"bin_width_cm-1": 40, "percent_of_modes": [3, 29, 19, 21, 7, 1, 0, 4, 4, 5, 3, 1, 2, 1]}, "mean_frequency_cm-1": 159, "mean_frequency_by_element_cm-1": {"Sr": 119, "Bi": 58, "N": 378}, "debye_temperature_of_the_mean_frequency_K": 304, "widest_gap_cm-1": 89, "branch_groups": [{"branches": 24, "range_cm-1": [0, 210], "kinetic_energy_percent": {"Sr": 74, "Bi": 25}}, {"branches": 6, "range_cm-1": [299, 532], "kinetic_energy_percent": {"N": 97}}], "zero_point_energy_meV_per_atom": 29.5, "vibrational_free_energy_meV_per_atom": {"50 K": 28, "100 K": 22, "200 K": -3, "298 K": -39, "600 K": -191, "1000 K": -451}, "vibrational_entropy_J_per_K_mol_atoms": {"50 K": 7.0, "100 K": 16.7, "200 K": 30.3, "298 K": 39.3, "600 K": 56.1, "1000 K": 68.7}, "isochoric_heat_capacity_J_per_K_mol_atoms": {"50 K": 10.8, "100 K": 17.1, "200 K": 21.7, "298 K": 23.2, "600 K": 24.5, "1000 K": 24.8}, "isochoric_specific_heat_at_298_K_J_per_g_K": 0.239, "mean_on_site_force_constant_N_per_m": {"Sr": 86, "Bi": 46, "N": 124}, "rms_displacement_along_one_axis_at_298_K_Å": {"Sr": 0.116, "Bi": 0.117, "N": 0.105}, "rms_displacement_along_one_axis_at_0_K_Å": {"Sr": 0.045, "Bi": 0.039, "N": 0.061}, "rms_displacement_by_axis_at_298_K_Å": {"Sr": {"c": 0.13, "perpendicular to c": 0.109}, "Bi": {"c": 0.136, "perpendicular to c": 0.106}, "N": {"c": 0.108, "perpendicular to c": 0.103}}}, "ground_state": {"method": "r²SCAN+rVV10", "program": "dft", "energy_above_hull_meV_per_atom": 19, "magnetic_order": "none"}, "notes_on_the_results": {"notes": ["The optical frequencies at Γ are without the shift of the longitudinal modes, which takes none above the highest.", "The zone's boundary is listed only where a wave doubles the cell. The softest mode there has 93% of its kinetic energy on Sr, and moves the atoms mostly along c. Sr moves furthest.", "The remaining notes are on the crystal's structure and ground state.", "The crystal lies 19 meV per atom above another structure of this formula, one from the Materials Project in space group Pm-3m."]}, "run_times": {"this_property": ["r²SCAN+rVV10 single point (10 atoms, 288 k-points): 23 s on 4 vCPUs (AMD EPYC).", "r²SCAN+rVV10 single point, 21 runs: from 19 s (10 atoms, 288 k-points) to 88 s (20 atoms, 144 k-points) on 16 vCPUs (AMD EPYC), summing to 14 min.", "r²SCAN DFPT permittivity and Born charges with their ground state (10 atoms, 150 k-points, further k-points of its own for the field's response): 84 s on 16 vCPUs (AMD EPYC).", "phonopy, phonon spectrum and thermal properties from given force constants (10 atoms): 2 s on 4 vCPUs (Intel Xeon).", "phonopy, phonon density of states from given force constants (10 atoms): 1 s on 4 vCPUs (Intel Xeon).", "phonopy, phonon dispersion from given force constants (10 atoms): 2 s on 4 vCPUs (AMD EPYC).", "Together these used 4.1 vCPU-hours."]}}